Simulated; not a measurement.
{"formula": "Ba3Y(BO3)3", "space_group": "R-3", "property": "surface energy and band edges", "of": {"face": "(1 1 -2 0)", "termination": "BaO, with Ba at 0.78 Å beneath it as cut"}, "method": {"name": "r²SCAN on a slab, with HSE06 for the band edges that are marked so", "program": "dft", "known_error": "In our tests on ten faces, ionisation energies were on average 0.4 eV off in HSE06 and 0.8 in r²SCAN, and up to 1.1 and 1.7 too low (MgO), and seven faces' affinities 0.3 and 0.4 eV off on average, and up to 0.9 and 1.2; the surface energy is untested."}, "notes": ["The band edges are the crystal's own, and leave out the face's states in the gap.", "The cut isn't flat, but goes round some atoms.", "The cut breaks 25.2 Ba–O (2.67 to 3.01 Å) bonds per nm², for the two new faces together.", "The slab is bare and stoichiometric. A learned potential (PET-OMat) chose its cut and starting positions, from which r²SCAN relaxed it, with its middle held. A reconstruction may have been missed.", "The remaining notes are on the crystal's structure and ground state.", "The gap in r²SCAN is typically 20 to 30% too narrow, by our tests."], "caution": "The crystal's structure or ground state is in some doubt; see the notes after the results.", "values": {"surface_energy_J_per_m2": 0.83, "ionisation_energy_eV": 4.28, "electron_affinity_eV": -1.13, "ionisation_energy_hse06_eV": 5.07, "electron_affinity_hse06_eV": -1.41, "filled_surface_states_above_valence_top_eV": 0.45, "tensile_surface_stress_averaged_over_directions_N_per_m": 0.8, "outer_atoms_move_out_from_slab_middle_A": {"Ba": -0.31, "O": -0.06}}, "structure": {"cell": {"a": 12.906, "c": 9.58}, "sites": [["Ba", "18f", 0.04, 0.4687, 0.3088], ["Y", "3a", 0, 0, 0], ["Y", "3b", 0, 0, 0.5], ["B", "18f", 0.0573, 0.1936, 0.2357], ["O", "18f", 0.0081, 0.2595, 0.1882], ["O", "18f", 0.0396, 0.8825, 0.1455], ["O", "18f", 0.0524, 0.1662, 0.3766]], "relaxed_in": "r²SCAN", "starting_structure": "a calculated one from the Materials Cloud three-dimensional crystals database, as copied in the data set Massive Atomic Diversity", "slab": {"atoms": 96, "thickness_A": 19.4, "surface_cell": {"a": 8.11, "b": 9.58, "gamma": 66.8}}}, "ground_state": {"method": "r²SCAN", "program": "dft", "energy_above_hull_meV_per_atom": 6, "magnetic_order": "none"}, "notes_on_the_results": {"notes": ["The slab's lowest empty level lies 1.6 eV below the crystal's conduction band. It isn't counted as a state of the face, since it is bound by under 0.7 eV, if at all, and so probably spreads into the vacuum.", "The remaining notes are on the crystal's structure and ground state.", "The crystal lies 6 meV per atom above another structure of this formula, one from the Materials Project in space group P6_3cm."]}, "run_times": {"this_property": ["The learned potential PET-OMat, first guess at the structure, which DFT may not use (32 atoms): 9 s on 4 vCPUs (AMD EPYC).", "The learned potential PET-OMat, screening and relaxations of candidate slabs, 4 runs: from 4.7 min (at most 128 atoms, 1 face) to 18 min (at most 128 atoms, 13 faces) on 16 vCPUs (AMD EPYC), summing to 40 min.", "r²SCAN relaxation in a fixed cell (64 atoms, 4 k-points, cell with vacuum, 6 steps): 57 s on 4 vCPUs (AMD EPYC 9R45).", "r²SCAN relaxation in a fixed cell, 5 runs (cell with vacuum): from 37 s (96 atoms, 4 k-points, 5 steps) to 2.4 min (192 atoms, 2 k-points, 8 steps) on 16 vCPUs (AMD EPYC), summing to 7.3 min.", "r²SCAN single point, 4 runs: from 18 s (32 atoms, 30 k-points) to 69 s (64 atoms, 9 k-points, cell with vacuum) on 4 vCPUs, summing to 2.4 min.", "r²SCAN single point, 12 runs: from 18 s (64 atoms, 4 k-points, cell with vacuum) to 3.3 min (96 atoms, 49 k-points, cell with vacuum) on 16 vCPUs (AMD EPYC), summing to 13 min.", "r²SCAN single point with band energies, 3 runs (cell with vacuum): from 74 s (96 atoms, 9 k-points, bands at 17 k-points) to 6.4 min (192 atoms, 6 k-points, bands at 17 k-points) on 16 vCPUs (AMD EPYC), summing to 11 min.", "r²SCAN single point with band energies (32 atoms, 3×3×3 k-mesh, bands at 1 k-point): 12 s on 4 vCPUs (AMD EPYC).", "HSE06 single point with band energies (32 atoms, 3×3×3 k-mesh, bands at 1 k-point): 28 s on 16 vCPUs (AMD EPYC).", "HSE06 single point, 3 runs (cell with vacuum): from 84 s (64 atoms, 4 k-points) to 3.7 min (128 atoms, 2 k-points) on 16 vCPUs (AMD EPYC), summing to 7.0 min.", "Together these used 21 vCPU-hours.", "These runs were for 4 cuts of its faces together."]}}